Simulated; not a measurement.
{"material": "amorphous Si₈₇Ca₁₃ oxynitride with 62% N", "family": "silicate glasses and oxynitrides", "design": {"base": "Si", "second": "Ca", "second_percent": 13, "third": null, "third_percent": 0, "fourth": null, "fourth_percent": 0, "nitrogen": 62}, "nominal_atomic_percent": {"Ca": 5.36, "N": 36.46, "O": 22.35, "Si": 35.84}, "method": "One cell of this glass, which learned potentials quenched from the melt and DFT then relaxed. One cell's values scatter about the glass's. Springs kept the hot anions from pairing. So fast a quench leaves more disorder than a real glass has, and the composition may really crystallise or unmix. VASP then calculated the cells in r²SCAN+rVV10 at one k-point, without spin. A cell counts as relaxed if no force is over 0.15 eV/Å. A learned potential proposes how the ions follow a strain or a field, and directions in which it slides are pinned. That can leave one cell's modulus a fifth too high. The moduli are Voigt's averages, an upper bound. Neighbours are counted within 1.32 times the cation's usual distance to its three nearest anions, and their means are over the cations. The mean bond length averages each kind of bond's median. The formation energy is from the elements' crystals and molecules, whose runs had their own cutoff and k-meshes, with no correction. The electrons' responses are plain r²SCAN's. The spectrum is of independent electrons on a finer mesh, with the empty bands raised by HSE06's shift. Tauc's line is fitted where α is 30,000 to 200,000 per cm, and no gap is given where it ends well below the cells' lowest transitions. The index is at 633 nm, from ε∞ in a finite field, with that spectrum's dispersion.", "check_against_measurements": {"summary": "Against measurements on dense films and bulk glasses of oxides and oxynitrides, this method's mean error, and its root-mean-square error in a change, were: density 1% low and 5% (45 cases); Young's modulus 18% low and 21% (29 cases); index 1% high and 3% (34 cases); dielectric constant κ 3% low and 37% (76 cases); Tauc gap 13% low and 23% (31 cases, and 1 with no value). Over amorphous materials of all sorts, they were 1% high and 2% for 50 bond lengths, and 1% high and 13% for 53 coordination numbers. No formation energy or thermal conductivity was compared.", "properties": {"density": {"bar": "met", "least_change_taken_as_resolved": "12%"}, "Young's modulus": {"bar": "missed, with an error in a change of 21% (23% among films), against a bar of 11% and 64% for predicting no change", "least_change_taken_as_resolved": "26%"}, "refractive index": {"bar": "missed, with an error in a change of 4.1% among films, against a bar of 3.5% and 19% for predicting no change", "least_change_taken_as_resolved": "7%"}, "dielectric constant κ": {"bar": "missed, with an error in a change of 37% (45% among films), against a bar of 15% and 90% for predicting no change", "least_change_taken_as_resolved": "45%"}, "Tauc gap": {"bar": "missed, with an error in a change of 23%, against a bar of 9% and 39% for predicting no change", "least_change_taken_as_resolved": "26%"}, "mean bond length": {"bar": "missed, with an error in a change of 2.7% among films, against a bar of 2% and 22% for predicting no change", "least_change_taken_as_resolved": "4%"}, "mean coordination number": {"bar": "missed, with an error in a change of 13% (15% among films), against a bar of 10% and 69% for predicting no change", "least_change_taken_as_resolved": "17%"}}}, "atoms_in_the_cell": {"Ca": 5, "N": 36, "O": 23, "Si": 36}, "density_g_per_cm3": 2.958, "youngs_modulus_gpa": 178.863, "mean_coordination": 4.463, "mean_bond_length_angstrom": 1.896, "formation_energy_ev_per_atom": -1.818, "static_dielectric_constant": 9.144, "refractive_index": 1.863, "tauc_gap_ev": 5.47, "bulk_modulus_gpa": 117.998, "shear_modulus_gpa": 71.696, "electronic_dielectric_constant": 3.394, "hse06_gap_between_levels_at_gamma_ev": 4.843, "failures": [], "structure_from_the_learned_potential": {"cubic_cell_side_angstrom": 10.54, "positions_angstrom": {"Ca": [[9.136, 5.292, 1.867], [2.502, 7.183, 2.114], [5.723, 6.354, 9.92], [2.894, 5.699, 5.481], [8.334, 1.461, 3.9]], "N": [[5.385, 2.897, 2.926], [2.996, 9.491, 8.196], [5.109, 8.854, 6.382], [3.718, 2.588, 4.625], [1.427, 1.303, 1.212], [5.795, 0.49, 4.725], [9.739, 7.46, 9.313], [2.639, 3.182, 2.177], [0.589, 9.621, 10.264], [9.685, 5.126, 4.806], [8.856, 8.907, 1.039], [9.301, 7.682, 3.512], [6.44, 0.199, 7.635], [0.272, 6.934, 1.381], [6.568, 5.372, 3.034], [5.426, 8.031, 3.814], [7.46, 7.772, 7.907], [7.136, 6.58, 5.522], [0.01, 5.178, 9.805], [8.072, 9.998, 9.464], [8.761, 5.38, 7.455], [0.844, 9.399, 2.565], [1.402, 1.394, 6.712], [7.11, 2.153, 9.706], [4.269, 1.625, 0.267], [4.464, 0.151, 2.669], [1.535, 1.174, 4.001], [1.988, 7.329, 9.685], [9.723, 10.317, 4.568], [2.068, 3.153, 9.868], [2.996, 9.629, 0.523], [10.382, 3.13, 2.954], [9.629, 2.822, 5.756], [3.839, 5.492, 3.136], [1.665, 9.299, 5.489], [9.731, 7.696, 5.969]], "O": [[4.984, 5.08, 5.479], [4.995, 7.111, 1.34], [3.564, 5.431, 9.676], [3.689, 0.546, 6.376], [1.555, 6.967, 7.122], [5.393, 8.659, 9.096], [5.983, 10.096, 0.573], [9.765, 2.742, 10.492], [8.29, 0.982, 1.304], [5.628, 4.013, 0.517], [1.276, 6.675, 4.183], [2.498, 4.772, 7.694], [7.809, 3.399, 1.642], [7.36, 3.918, 5.412], [0.599, 9.528, 7.672], [4.01, 6.927, 7.756], [7.453, 9.078, 5.278], [1.541, 3.658, 5.131], [4.645, 3.221, 8.752], [7.879, 5.555, 10.209], [9.075, 1.251, 7.774], [0.082, 3.215, 8.106], [7.157, 9.901, 2.758]], "Si": [[8.256, 6.907, 6.795], [10.275, 6.683, 4.539], [1.417, 10.179, 1.14], [10.069, 8.278, 2.103], [5.21, 6.524, 2.805], [4.435, 0.02, 0.936], [8.963, 8.873, 4.747], [3.824, 3.795, 3.263], [7.557, 10.031, 1.136], [8.805, 4.321, 6.094], [0.739, 8.304, 6.627], [7.695, 0.935, 8.556], [5.459, 2.66, 10.059], [4.335, 8.507, 7.835], [2.614, 6.34, 8.404], [0.389, 3.548, 9.631], [3.231, 4.02, 8.957], [6.303, 3.954, 2.041], [2.215, 2.094, 5.291], [5.27, 0.051, 6.315], [2.117, 9.052, 9.612], [1.239, 2.219, 2.649], [0.48, 6.767, 10.268], [0.01, 3.671, 4.519], [6.854, 9.175, 8.456], [2.133, 10.345, 6.893], [4.771, 1.526, 3.765], [0.837, 10.157, 4.193], [10.357, 2.005, 7.077], [6.423, 5.153, 4.881], [8.288, 2.356, 0.448], [6.204, 7.995, 5.364], [9.033, 5.861, 9.143], [9.495, 9.035, 9.959], [2.709, 2.328, 0.686], [5.681, 9.737, 3.448]]}}, "structure_relaxed_by_dft": {"cubic_cell_side_angstrom": 10.536, "positions_angstrom": {"Ca": [[9.179, 5.239, 1.852], [2.491, 7.201, 2.148], [5.734, 6.349, 9.901], [2.882, 5.697, 5.478], [8.318, 1.465, 3.917]], "N": [[5.376, 2.91, 2.92], [2.992, 9.496, 8.195], [5.107, 8.862, 6.384], [3.719, 2.598, 4.627], [1.434, 1.302, 1.212], [5.789, 0.5, 4.731], [9.742, 7.452, 9.318], [2.631, 3.191, 2.174], [0.59, 9.611, 10.259], [9.671, 5.125, 4.795], [8.846, 8.894, 1.032], [9.289, 7.694, 3.518], [6.432, 0.206, 7.637], [0.272, 6.927, 1.39], [6.566, 5.375, 3.036], [5.419, 8.028, 3.817], [7.431, 7.737, 7.932], [7.133, 6.576, 5.523], [0.024, 5.172, 9.805], [8.083, 9.989, 9.428], [8.758, 5.374, 7.454], [0.833, 9.398, 2.558], [1.406, 1.399, 6.708], [7.115, 2.152, 9.705], [4.276, 1.624, 0.269], [4.476, 0.162, 2.668], [1.543, 1.176, 3.996], [1.993, 7.323, 9.679], [9.718, 10.319, 4.572], [2.074, 3.136, 9.847], [2.999, 9.629, 0.525], [10.362, 3.118, 2.944], [9.632, 2.823, 5.751], [3.836, 5.506, 3.127], [1.667, 9.295, 5.479], [9.72, 7.697, 5.979]], "O": [[4.974, 5.094, 5.479], [5.013, 7.117, 1.326], [3.568, 5.417, 9.659], [3.681, 0.554, 6.378], [1.556, 6.965, 7.118], [5.387, 8.667, 9.1], [5.996, 10.087, 0.586], [9.772, 2.739, 10.503], [8.297, 0.974, 1.306], [5.627, 4.018, 0.507], [1.262, 6.679, 4.189], [2.501, 4.764, 7.671], [7.799, 3.385, 1.649], [7.351, 3.906, 5.407], [0.6, 9.534, 7.658], [4.013, 6.931, 7.753], [7.442, 9.078, 5.289], [1.539, 3.666, 5.107], [4.653, 3.209, 8.732], [7.887, 5.529, 10.215], [9.075, 1.247, 7.76], [0.069, 3.215, 8.105], [7.163, 9.907, 2.785]], "Si": [[8.242, 6.902, 6.803], [10.253, 6.686, 4.543], [1.416, 10.179, 1.137], [10.058, 8.271, 2.103], [5.214, 6.53, 2.795], [4.44, 0.02, 0.939], [8.951, 8.88, 4.753], [3.817, 3.806, 3.258], [7.558, 10.02, 1.17], [8.798, 4.314, 6.092], [0.74, 8.301, 6.616], [7.698, 0.932, 8.546], [5.461, 2.66, 10.053], [4.331, 8.514, 7.836], [2.615, 6.333, 8.398], [0.398, 3.542, 9.629], [3.233, 4.005, 8.934], [6.297, 3.965, 2.036], [2.223, 2.096, 5.29], [5.266, 0.064, 6.317], [2.12, 9.045, 9.613], [1.238, 2.221, 2.646], [0.491, 6.761, 10.272], [0.004, 3.672, 4.506], [6.85, 9.166, 8.452], [2.126, 10.343, 6.892], [4.772, 1.538, 3.768], [0.837, 10.159, 4.186], [10.358, 2.006, 7.07], [6.417, 5.15, 4.878], [8.29, 2.352, 0.451], [6.193, 7.985, 5.367], [9.037, 5.851, 9.143], [9.49, 9.028, 9.95], [2.713, 2.328, 0.683], [5.675, 9.735, 3.46]]}}, "run_times": ["melt and quench on the learned potential PET-MAD-S 1.6 (with VASP's single points, to correct its pressure), 6 runs (97 to 104 atoms): 5,863 to 7,981 s each on 4 vCPUs (AMD EPYC).", "r²SCAN+rVV10 relaxation in VASP, 6 runs (97 to 104 atoms): 185 to 629 s each on 16 vCPUs (AMD EPYC, Intel Xeon).", "r²SCAN response to a field in VASP, 4 runs (97 to 100 atoms): 699 to 878 s each on 16 vCPUs (AMD EPYC, Intel Xeon).", "r²SCAN+rVV10 force constants in VASP, 4 runs (97 to 100 atoms): 327 to 581 s each on 16 vCPUs (AMD EPYC, Intel Xeon).", "r²SCAN+rVV10 elastic constants in VASP, 6 runs (97 to 104 atoms): 559 to 800 s each on 16 vCPUs (AMD EPYC, Intel Xeon).", "HSE06 levels in VASP, 4 runs (97 to 100 atoms): 91 to 178 s each on 16 vCPUs (AMD EPYC, Intel Xeon).", "r²SCAN optical spectrum in VASP, 4 runs (97 to 100 atoms): 370 to 494 s each on 16 vCPUs (AMD EPYC, Intel Xeon)."]}